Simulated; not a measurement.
{"formula": "Zr4PS5", "space_group": "C2/m", "property": "relaxed structure and formation energy", "method": {"name": "r²SCAN", "program": "dft", "known_error": "On compounds other than oxides and halides in our tests, it missed measured formation enthalpies by 0.06 eV per atom and volumes by 1.6% on average. Its competing phases and elements may have used any of our builds. Put on one zero, their energies agreed within 0.13 meV per atom in nine of ten, but about one magnetic run in fifty ended in another state."}, "notes": ["A learned potential took the relaxation's first steps, and DFT finished it. No distortion of lower symmetry was looked for, except any that an order of spins or orbitals brings, so the crystal may be unstable against one.", "The hull is built from a list of measured and predicted phases of these elements, in the same method. Most of those were relaxed by a learned potential and then loosely by DFT, which in a few left the potential's cell as it was.", "In our tests the cohesive energies of 22 transition metals missed by 0.4 eV per atom on average, and a compound carries its elements' errors in proportion.", "The states at the Fermi level are averaged over about 0.1 eV.", "A label such as Zr1 counts that element's sites, in the structure's order.", "Our list of phases has no other structure of this formula, so none was compared."], "values": {"formation_energy_eV_per_atom": -1.76, "energy_above_hull_meV_per_atom": 25, "cohesive_energy_eV_per_atom": 5.85, "band_gap_eV": 0.0, "states_at_fermi_level_per_eV_per_atom": 0.39, "unenhanced_sommerfeld_coefficient_mJ_per_K2_per_mol_of_atoms": 0.91, "density_g_per_cm3": 4.36, "volume_Å3_per_atom": 21.18, "magnetic_order": "none", "dimensions_of_bonding": 3, "is_polar": false, "nearest_neighbours_Å": {"Zr–S": 2.55, "Zr–P": 2.57}, "neighbours": {"Zr1": "5 S (2 at 2.55, 1 at 2.59 and 2 at 2.64 Å) and 1 P at 2.58 Å [ZrS₅P octahedron]", "Zr2": "4 S (1 at 2.56, 2 at 2.64 and 1 at 2.65 Å) and 2 P at 2.57 Å [ZrS₄P₂ octahedron]", "P": "6 Zr (4 at 2.57 and 2 at 2.58 Å)", "S1": "4 Zr at 2.64 Å", "S2": "4 Zr (1 at 2.59, 2 at 2.64 and 1 at 2.65 Å)", "S3": "3 Zr (2 at 2.55 and 1 at 2.56 Å)"}, "shortest_distances_of_other_pairs_Å": {"Zr–Zr": 3.59}, "lowest_mixture_of_other_formulas": [{"formula": "Zr5S8", "space_group": "R-3m", "share_of_atoms": 0.65, "formation_energy_eV_per_atom": -1.854, "structure_is_by_analogy": true}, {"formula": "ZrP", "space_group": "P6_3/mmc", "share_of_atoms": 0.2, "formation_energy_eV_per_atom": -1.557, "structure_is_from": "the Materials Project"}, {"formula": "ZrS2", "space_group": "P-3m1", "share_of_atoms": 0.15, "formation_energy_eV_per_atom": -1.793, "structure_is_from": "the Materials Project"}], "energy_above_that_mixture_meV_per_atom": 25}, "structure": {"cell": {"a": 15.963, "b": 3.687, "c": 7.369, "beta": 102.45}, "sites": [["Zr", "4i", 0.1653, 0, 0.0869], ["Zr", "4i", 0.499, 0, 0.7563], ["P", "2a", 0, 0, 0], ["S", "2c", 0, 0, 0.5], ["S", "4i", 0.3313, 0, 0.1687], ["S", "4i", 0.3348, 0, 0.6742]], "relaxed_in": "r²SCAN", "before_relaxation": {"source": "a calculated one from the Alexandria database", "space_group": "C2/m", "cell": {"a": 16.012, "b": 3.689, "c": 7.411, "beta": 102.02}, "sites": [["Zr", "4i", 0.165, 0, 0.084], ["Zr", "4i", 0.4992, 0, 0.7569], ["P", "2a", 0, 0, 0], ["S", "2c", 0, 0, 0.5], ["S", "4i", 0.331, 0, 0.1716], ["S", "4i", 0.3351, 0, 0.6761]]}}, "notes_on_the_results": {"notes": ["Through its 1 P and 5 S, Zr1 shares edges with 8 Zr, and corners with 2 Zr (Zr–P/S–Zr 179 to 180°). Through its 2 P and 4 S, Zr2 shares edges with 8 Zr, and corners with 5 Zr (Zr–P/S–Zr 179 to 180°).", "The formation energy is relative to ω-Zr (lower in r²SCAN than its usual form), black P (measured enthalpies usually start from red P or else from white P, which lies higher) and orthorhombic S₈.", "The relaxed crystal is itself among the listed phases, one from Alexandria.", "No lower state came from starting with parallel spins."]}, "run_times": {"relaxation_and_ground_state": ["The learned potential PET-MAD, first guess at the structure, which DFT may not use (10 atoms): 14 s on 4 vCPUs (AMD EPYC).", "r²SCAN single point, 2 runs (10 atoms): 14 s (160 k-points, light settings) and 19 s (60 k-points, spin-polarised) on 4 vCPUs (AMD EPYC).", "r²SCAN single point, 3 runs (10 atoms): from 10 s to 10 s (both of those: 160 k-points, spin-polarised, light settings) on 16 vCPUs (AMD EPYC), summing to 30 s.", "r²SCAN relaxation, 2 runs (10 atoms): 13 s (200 k-points, 6 steps) and 20 s (450 k-points, 5 steps) on 16 vCPUs (AMD EPYC).", "r²SCAN single point with band energies (10 atoms, 240 k-points, bands at 282 k-points): 11 s on 16 vCPUs (AMD EPYC).", "Together these used 23 vCPU-minutes."]}}